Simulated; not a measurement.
{"formula": "SrPd5As3", "space_group": "Cmcm", "property": "plasma frequency and Fermi velocity", "method": {"name": "r²SCAN", "program": "The DFT code and BoltzTraP2 26.3.1", "known_error": "In our tests on 28 metals, its plasma frequencies missed the measured ones by 13% in the median and were mostly too high, most of all in the magnets Fe and FeSn, at 1.7 and 2.6 times the measured."}, "notes": ["BoltzTraP2 interpolated the bands from 2085 irreducible k-points. The sums over the Fermi surface are at 300 K, without spin–orbit coupling. The plasma frequency is Drude's, unscreened. All electrons are taken to have one mean free path λ, which isn't calculated. Correlations that make electrons heavier are left out."], "values": {"plasma_frequency_eV": 2.59, "rms_fermi_velocity_1e5_m_per_s": 3.68, "resistivity_times_mean_free_path_1e-16_ohm_m2": 29.2, "lowest_plasma_frequency_eV": 2.09, "highest_plasma_frequency_eV": 3.13, "resistivity_times_mean_free_path_along_best_axis_1e-16_ohm_m2": 21.3, "resistivity_times_mean_free_path_along_worst_axis_1e-16_ohm_m2": 42.0}, "structure": {"cell": {"a": 3.955, "b": 13.101, "c": 12.866}, "sites": [["Sr", "4c", 0, 0.1527, 0.25], ["Pd", "4a", 0, 0, 0], ["Pd", "8f", 0, 0.2035, 0.5723], ["Pd", "8f", 0, 0.4453, 0.1453], ["As", "4c", 0, 0.8773, 0.25], ["As", "8f", 0, 0.3837, 0.5433]], "relaxed_in": "r²SCAN", "starting_structure": "a calculated one from the Alexandria database"}, "ground_state": {"method": "r²SCAN", "program": "dft", "energy_above_hull_meV_per_atom": 14, "magnetic_order": "none"}, "notes_on_the_results": {"notes": ["The plasma frequency is 3.13 eV along a, 2.44 along c and 2.09 along b, with a root mean square of 2.59. On their own k-mesh, these sums have 0.35 states per eV and atom at the Fermi level.", "The resistivity times λ is 21.3 × 10⁻¹⁶ Ω m² along a, 31.1 along c and 42.0 along b, with a harmonic mean of 29.2."]}, "run_times": {"this_property": ["r²SCAN single point with band energies, 12 runs (18 atoms, 180 k-points): from 15 s (bands at 54 k-points) to 3.0 min (bands at 320 k-points) on 16 vCPUs, summing to 12 min.", "BoltzTraP2, band interpolation and Boltzmann transport, 5 runs (18 atoms): from 3 s (7 bands, 54 irreducible k-points) to 23 s (8 bands, 2,085 irreducible k-points) on 4 vCPUs, summing to 38 s.", "Together these used 3.2 vCPU-hours."]}}